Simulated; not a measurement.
{"formula": "K2LiVO4", "space_group": "Cmc2_1", "property": "relaxed structure and formation energy", "method": {"name": "r²SCAN", "program": "dft", "known_error": "On oxides and halides in our tests, it missed measured formation enthalpies by 0.07 eV per atom and volumes by 1% on average. Its competing phases and elements may have used any of our builds. Put on one zero, their energies agreed within 0.13 meV per atom in nine of ten, but about one magnetic run in fifty ended in another state."}, "notes": ["A learned potential took the relaxation's first steps, and DFT finished it. No distortion of lower symmetry was looked for, except any that an order of spins or orbitals brings, so the crystal may be unstable against one.", "The hull is built from a list of measured and predicted phases of these elements, in the same method. Most of those were relaxed by a learned potential and then loosely by DFT, which in a few left the potential's cell as it was.", "In our tests the cohesive energies of 22 transition metals missed by 0.4 eV per atom on average, and a compound carries its elements' errors in proportion.", "A label such as K1 counts that element's sites, in the structure's order.", "The formation energy is relative to bcc K, bcc Li, bcc V and O₂ molecules.", "In a chromate or an alkali metal's vanadate, the gap in r²SCAN can be too wide, as four were by 15 to 23% in our tests."], "structure": {"cell": {"a": 5.738, "b": 11.442, "c": 7.535}, "sites": [["K", "4a", 0, 0.0564, 0], ["K", "4a", 0, 0.4015, 0.1401], ["Li", "4a", 0, 0.1984, 0.4189], ["V", "4a", 0, 0.3157, 0.7032], ["O", "4a", 0, 0.1662, 0.6807], ["O", "4a", 0, 0.3665, 0.4898], ["O", "8b", 0.241, 0.3679, 0.8104]], "relaxed_in": "r²SCAN", "before_relaxation": {"source": "a calculated one from the Open Quantum Materials Database", "space_group": "Cmc2_1", "cell": {"a": 5.716, "b": 11.335, "c": 7.558}, "sites": [["K", "4a", 0, 0.0566, 0], ["K", "4a", 0, 0.4002, 0.1429], ["Li", "4a", 0, 0.1991, 0.4221], ["V", "4a", 0, 0.3165, 0.7053], ["O", "4a", 0, 0.1637, 0.6822], ["O", "4a", 0, 0.3687, 0.4895], ["O", "8b", 0.2442, 0.3709, 0.8131]]}}, "values": {"formation_energy_eV_per_atom": -2.44, "energy_above_hull_meV_per_atom": 10, "cohesive_energy_eV_per_atom": 4.85, "band_gap_eV": 4.35, "gap_is_direct": false, "least_direct_gap_eV": 4.38, "density_g_per_cm3": 2.69, "volume_Å3_per_atom": 15.46, "magnetic_order": "none", "dimensions_of_bonding": 3, "is_polar": true, "nearest_neighbours_Å": {"V–O": 1.71, "Li–O": 1.86, "K–O": 2.66}, "neighbours": {"K1": "8 O at 2.71 to 3.00 Å and 1 Li at 2.98 Å", "K2": "8 O at 2.66 to 3.24 Å and 1 Li at 3.13 Å [2 more O at 3.65 Å]", "Li": "4 O (2 at 1.86, 1 at 2.00 and 1 at 2.01 Å) [LiO₄, with angles of 85, 106, 111 and 121°]", "V": "4 O (3 at 1.71 and 1 at 1.72 Å) [VO₄ tetrahedron, angles 104 to 113°]", "O1, O2 and O3": "1 V at 1.71 to 1.72 Å, 1 Li at 1.86 to 2.01 Å and 4 K at 2.66 to 3.24 Å"}, "shortest_distances_of_other_pairs_Å": {"Li–V": 2.53, "K–V": 3.27, "K–K": 3.53}, "lowest_mixture_of_other_formulas": [{"formula": "K11LiV4O16", "space_group": "I-42m", "share_of_atoms": 0.727, "formation_energy_eV_per_atom": -2.392, "structure_is_by_analogy": true}, {"formula": "Li3VO4", "space_group": "Pmn2_1", "share_of_atoms": 0.273, "formation_energy_eV_per_atom": -2.554, "structure_is_from": "the Materials Project"}], "energy_above_that_mixture_meV_per_atom": -3}, "measured": ["Measured on K2LiVO4 (C2/m): volume 15.24 Å³/atom (diffraction)."], "notes_on_the_results": {"notes": ["Through its 4 O, Li shares an edge with 1 V, and corners with 2 V. Through its 4 O, V shares an edge with 1 Li, and corners with 2 Li. That count leaves out K.", "The crystal lies 10 meV per atom above another structure of this formula, a measured one (COD 1540260) in space group C2/m. That structure has a formation energy of −2.449 eV per atom and 15.0 Å³ per atom, and is listed with 16 atoms in its primitive cell. On its own mesh of k-points, that structure's gap is 4.4 eV in r²SCAN.", "No moments survive from a start with parallel spins.", "The band gap is indirect, from the zone-boundary point k = (0, 1, 0) to the zone-boundary point k = (0.5, 0.5, 0). The least direct gap lies at the zone-boundary point k = (0, 1, 0). Here k is in the reciprocal axes of the conventional cell."]}, "run_times": {"relaxation_and_ground_state": ["The learned potential PET-OMat, first guess at the structure, which DFT may not use (16 atoms): 8 s on 4 vCPUs (Intel Xeon).", "r²SCAN single point, 2 runs (16 atoms): 28 s (160 k-points) and 46 s (45 k-points, spin-polarised) on 4 vCPUs (Intel Xeon).", "r²SCAN relaxation (16 atoms, 45 k-points, 6 steps): 17 s on 4 vCPUs (Intel Xeon).", "r²SCAN single point with band energies (16 atoms, 45 k-points, bands at 68 k-points): 10 s on 16 vCPUs (Intel Xeon).", "r²SCAN single point with band energies (16 atoms, 45 k-points, bands at 15 k-points): 18 s on 4 vCPUs (Intel Xeon).", "Together these used 10 vCPU-minutes."]}}